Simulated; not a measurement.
{"formula": "SrCaAl4O8", "space_group": "Imm2", "property": "refractive index and optical absorption", "method": {"name": "r²SCAN by independent particles, moved to HSE06's gap, without excitons, local fields, phonons or spin–orbit coupling", "program": "dft", "known_error": "In our tests on 54 crystals with direct gaps over 1.2 eV, it missed the refractive index measured below the gap by 3% on average, while Abbe numbers were about a quarter too high, and absorption near the edge was often only half the measured."}, "notes": ["The onsets share the error of HSE06's gap. In our tests on 19 crystals other than halides to which it gave over 6 eV, HSE06 missed the measured gap, mostly an edge of absorption, by 0.65 eV on average, and was usually too narrow.", "The remaining notes are on the crystal's structure and ground state.", "The gap in r²SCAN is typically 20 to 30% too narrow, by our tests."], "values": {"refractive_index_at_long_wavelengths": 1.65, "electronic_permittivity": 2.73, "refractive_index_at_589_nm": 1.67, "refractive_index_at_589_nm_by_polarisation": {"along a": 1.66, "along b": 1.68, "along c": 1.67}, "birefringence_at_long_wavelengths": 0.013, "birefringence_at_589_nm": 0.013, "abbe_number": 60, "onset_of_direct_absorption_at_1_per_μm_eV": 6.58, "onset_above_band_gap_eV": 0.54, "onset_of_direct_absorption_at_10_per_μm_eV": 7.25, "direct_absorption_at_589_nm_per_μm": 0, "efficiency_of_an_ideal_solar_cell_0.5_μm_thick_by_direct_absorption_percent": 0.0}, "structure": {"cell": {"a": 7.99, "b": 8.928, "c": 4.985}, "sites": [["Sr", "2a", 0, 0, 0], ["Ca", "2b", 0, 0.5, 0.4485], ["Al", "8e", 0.2084, 0.3336, 0.9738], ["O", "4c", 0.1969, 0, 0.5865], ["O", "4d", 0, 0.3309, 0.0776], ["O", "8e", 0.2127, 0.3308, 0.6204]], "relaxed_in": "r²SCAN", "starting_structure": "a calculated one, made by putting other elements into a structure from the Materials Project or the Crystallography Open Database and relaxing it with the learned potential PET-OMat"}, "ground_state": {"method": "r²SCAN", "program": "dft", "energy_above_hull_meV_per_atom": 7, "magnetic_order": "none"}, "notes_on_the_results": {"notes": ["Every transition is moved up by 1.01 eV, which makes the least direct gap 6.33 eV, as in HSE06. The band gap in HSE06 is 6.04 eV, and without phonons nothing is absorbed between the two.", "The transition across r²SCAN's least direct gap, at Γ, is weak: its Kane energy 2|p|²/m is 0.49 eV, as a mean over polarisations (0.00 along a, 1.5 along b and 0.00 along c). The first transition at that point whose mean Kane energy is 1 eV or more lies 0.26 eV higher.", "Some polarisation reaches 1 per μm at 6.42 eV, and at 6.64 eV all of them do, a spread of 0.22 eV. By axis, it is first reached at 6.64 eV along a, 6.42 eV along b and 6.57 eV along c.", "Up to 13 eV, the mean ε₂, smoothed, has peaks of 3.3 at 9.5 eV and 3.3 at 11.2 eV."]}, "run_times": {"this_property": ["HSE06 single point with band energies (14 atoms, 45 k-points, bands at 5 k-points): 26 s on 16 vCPUs (Intel Xeon).", "r²SCAN single point with independent-particle optics, 2 runs (14 atoms, 96 k-points): 14 s (1 k-point for the optics, 36 empty bands) and 1.9 min (50 empty bands) on 4 vCPUs (AMD EPYC).", "Together these used 16 vCPU-minutes."]}}